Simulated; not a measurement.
{"series": "Guests making the same hops into vacancies of amorphous NbN: hop 2, between sites of Nb", "what_changes": "the guest", "about": "These values are gathered from the members' own records, and the series may have further members that aren't given here. A pair of members is compared in the methods that have both. The methods disagree on it if two put it in opposite orders, each by more than any stated margin, and it's otherwise too close to tell if one is within that margin. Signs are counted likewise. A percentage is null where the mean size is within the margin. Agreement between methods doesn't show that they're right.", "quantities": [{"quantity": "the energy of putting the guest on that site, against both elements, in eV", "methods_and_checks": ["Plane-wave PAW DFT, on paths that a learned potential proposed, in cells of 100 to 120 atoms that learned potentials quenched. The other methods are single points on them, and PBEsol's and RPBE's are scaled to their own volumes. This sort of host hasn't been checked. In metallic glasses, changes between guests in the main method's mean activation over the host's own atom missed those in measured activation energies of diffusion by 105% of their size. Sites differ, and one guest's barriers in one host scatter by a median 60% of their mean."], "members": [{"member": "Li", "PBEsol": 0.25, "RPBE": -0.13}, {"member": "Be", "r²SCAN": 1.13, "PBEsol": 1.38, "RPBE": 1.06}, {"member": "B", "r²SCAN": 2.19, "PBEsol": 2.37, "RPBE": 2.0}, {"member": "Na", "r²SCAN": 1.25, "PBEsol": 1.75, "RPBE": 1.43}, {"member": "Mg", "r²SCAN": 0.55, "PBEsol": 0.81, "RPBE": 0.6}, {"member": "Al", "r²SCAN": 0.99, "PBEsol": 1.1, "RPBE": 0.95}, {"member": "Si", "r²SCAN": 1.49, "PBEsol": 1.78, "RPBE": 1.56}, {"member": "P", "PBEsol": 2.95, "RPBE": 2.89}, {"member": "K", "r²SCAN": 3.98, "PBEsol": 4.33, "RPBE": 4.23}, {"member": "Ti", "r²SCAN": -1.1, "PBEsol": -1.06, "RPBE": -1.01}, {"member": "V", "r²SCAN": 0.0, "RPBE": 0.02}, {"member": "Cr"}, {"member": "Mn"}, {"member": "Fe"}, {"member": "Co"}, {"member": "Ni"}, {"member": "Cu", "r²SCAN": 2.1, "PBEsol": 2.37, "RPBE": 2.02}, {"member": "Zn", "r²SCAN": 2.32, "PBEsol": 2.53, "RPBE": 2.26}, {"member": "Ga", "r²SCAN": 2.03, "PBEsol": 2.37, "RPBE": 2.14}, {"member": "Ge", "r²SCAN": 2.64, "PBEsol": 2.87, "RPBE": 2.66}, {"member": "Y", "r²SCAN": -0.18, "PBEsol": -0.09, "RPBE": -0.09}, {"member": "Zr", "r²SCAN": -0.88, "PBEsol": -0.84, "RPBE": -0.81}, {"member": "Mo", "r²SCAN": 1.22, "PBEsol": 1.18, "RPBE": 1.11}, {"member": "Ru", "r²SCAN": 2.28, "PBEsol": 2.53, "RPBE": 2.18}, {"member": "Rh", "r²SCAN": 1.95, "PBEsol": 2.22, "RPBE": 1.8}, {"member": "Pd", "r²SCAN": 2.16, "PBEsol": 2.37, "RPBE": 2.01}, {"member": "Ag", "r²SCAN": 3.34, "PBEsol": 3.54, "RPBE": 3.24}, {"member": "In", "r²SCAN": 3.45, "PBEsol": 3.74, "RPBE": 3.48}, {"member": "Sn", "r²SCAN": 3.97, "PBEsol": 4.06, "RPBE": 3.83}, {"member": "Sb", "r²SCAN": 4.52, "PBEsol": 4.49, "RPBE": 4.19}, {"member": "La", "r²SCAN": 1.71, "PBEsol": 1.8, "RPBE": 1.56}, {"member": "Hf", "r²SCAN": -0.86, "PBEsol": -0.79, "RPBE": -0.71}, {"member": "Ta", "r²SCAN": 0.14, "PBEsol": 0.12, "RPBE": 0.14}, {"member": "W", "r²SCAN": 1.7, "PBEsol": 1.59, "RPBE": 1.56}, {"member": "Re", "r²SCAN": 2.37, "PBEsol": 2.39, "RPBE": 2.27}, {"member": "Ir", "r²SCAN": 2.45, "PBEsol": 2.77, "RPBE": 2.35}, {"member": "Pt", "note": "With no vacancy beside it, the guest slid 2.1 Å off the site.", "r²SCAN": 0.99, "PBEsol": 1.25, "RPBE": 0.77}, {"member": "Au", "note": "With no vacancy beside it, the guest slid 2.0 Å off the site.", "r²SCAN": 2.03, "PBEsol": 2.12, "RPBE": 1.73}, {"member": "Bi", "r²SCAN": 5.38, "PBEsol": 5.35, "RPBE": 5.03}]}, {"quantity": "the guest's binding to the vacancy, positive where they attract, in eV", "methods_and_checks": ["Plane-wave PAW DFT, on paths that a learned potential proposed, in cells of 100 to 120 atoms that learned potentials quenched. The other methods are single points on them, and PBEsol's and RPBE's are scaled to their own volumes. This sort of host hasn't been checked. In metallic glasses, changes between guests in the main method's mean activation over the host's own atom missed those in measured activation energies of diffusion by 105% of their size. Sites differ, and one guest's barriers in one host scatter by a median 60% of their mean."], "members": [{"member": "Li", "note": "The guest's places with and without the vacancy are 2.6 Å apart, so the difference between two sites would count as binding."}, {"member": "Be", "note": "Beside the vacancy the guest led to an arrangement that is lower for the host's own atom too, and that gain would count as binding."}, {"member": "B", "note": "Beside the vacancy the guest led to an arrangement that is lower for the host's own atom too, and that gain would count as binding."}, {"member": "Na", "r²SCAN": -0.18, "PBEsol": -0.26, "RPBE": -0.13}, {"member": "Mg", "note": "The guest's places with and without the vacancy are 2.8 Å apart, so the difference between two sites would count as binding."}, {"member": "Al", "note": "The guest's places with and without the vacancy are 1.3 Å apart, so the difference between two sites might count as binding."}, {"member": "Si", "note": "The guest's places with and without the vacancy are 1.3 Å apart, so the difference between two sites might count as binding."}, {"member": "P", "r²SCAN": 0.47, "PBEsol": 0.44, "RPBE": 0.46}, {"member": "K", "note": "The pair falls from its start with hardly any barrier, so that is no resting place."}, {"member": "Ti", "r²SCAN": 0.01, "PBEsol": -0.07, "RPBE": -0.03}, {"member": "V", "r²SCAN": -0.11, "PBEsol": -0.21, "RPBE": -0.14}, {"member": "Cr"}, {"member": "Mn"}, {"member": "Fe"}, {"member": "Co"}, {"member": "Ni"}, {"member": "Cu", "note": "The guest's places with and without the vacancy are 1.1 Å apart, so the difference between two sites might count as binding."}, {"member": "Zn", "note": "The guest's places with and without the vacancy are 1.3 Å apart, so the difference between two sites might count as binding."}, {"member": "Ga", "note": "Its record lists a doubt.", "r²SCAN": 0.19, "PBEsol": 0.16, "RPBE": 0.31}, {"member": "Ge", "note": "Its record lists a doubt.", "r²SCAN": -0.17, "RPBE": -0.06}, {"member": "Y", "r²SCAN": 0.49, "PBEsol": 0.32, "RPBE": 0.33}, {"member": "Zr", "r²SCAN": 0.12, "RPBE": 0.05}, {"member": "Mo", "r²SCAN": -0.09, "RPBE": -0.09}, {"member": "Ru", "r²SCAN": -0.17, "PBEsol": -0.15, "RPBE": -0.15}, {"member": "Rh", "note": "Its record lists a doubt.", "PBEsol": -0.28, "RPBE": -0.36}, {"member": "Pd", "r²SCAN": -0.18, "PBEsol": -0.23, "RPBE": -0.15}, {"member": "Ag", "r²SCAN": 0.32, "PBEsol": 0.11, "RPBE": 0.28}, {"member": "In", "note": "Its record lists a doubt.", "r²SCAN": 0.69}, {"member": "Sn", "note": "Its record lists a doubt.", "r²SCAN": 0.83, "PBEsol": 0.67, "RPBE": 0.72}, {"member": "Sb", "r²SCAN": 0.3, "PBEsol": 0.38, "RPBE": 0.17}, {"member": "La", "r²SCAN": 1.25, "PBEsol": 1.06, "RPBE": 1.0}, {"member": "Hf", "r²SCAN": 0.13}, {"member": "Ta", "r²SCAN": 0.09, "PBEsol": 0.06, "RPBE": 0.07}, {"member": "W", "r²SCAN": -0.03, "PBEsol": -0.02, "RPBE": -0.01}, {"member": "Re", "PBEsol": -0.06, "RPBE": -0.04}, {"member": "Ir", "r²SCAN": -0.47, "PBEsol": -0.33, "RPBE": -0.4}, {"member": "Pt", "note": "The guest's places with and without the vacancy are 2.0 Å apart, so the difference between two sites would count as binding."}, {"member": "Au", "note": "The guest's places with and without the vacancy are 1.9 Å apart, so the difference between two sites would count as binding."}, {"member": "Bi", "r²SCAN": 0.49, "PBEsol": 0.6, "RPBE": 0.38}]}, {"quantity": "the hop's barrier, in eV", "methods_and_checks": ["Plane-wave PAW DFT, on paths that a learned potential proposed, in cells of 100 to 120 atoms that learned potentials quenched. The other methods are single points on them, and PBEsol's and RPBE's are scaled to their own volumes. This sort of host hasn't been checked. In metallic glasses, changes between guests in the main method's mean activation over the host's own atom missed those in measured activation energies of diffusion by 105% of their size. Sites differ, and one guest's barriers in one host scatter by a median 60% of their mean."], "members": [{"member": "Li", "note": "From both sites the guest relaxed to within 1 Å of one place, so it makes no hop between them."}, {"member": "Be", "note": "Its record lists a doubt.", "r²SCAN": 1.16, "PBEsol": 1.08, "RPBE": 1.02}, {"member": "B", "note": "Its record lists a doubt.", "r²SCAN": 0.95, "PBEsol": 0.81, "RPBE": 0.89}, {"member": "Na", "r²SCAN": 0.19, "PBEsol": 0.19, "RPBE": 0.23}, {"member": "Mg", "note": "From both sites the guest relaxed to within 1 Å of one place, so it makes no hop between them."}, {"member": "Al", "note": "Its record lists a doubt.", "r²SCAN": 0.61, "PBEsol": 0.45, "RPBE": 0.45}, {"member": "Si", "note": "Its record lists a doubt.", "PBEsol": 1.94, "RPBE": 1.65}, {"member": "P", "r²SCAN": 1.31, "PBEsol": 1.08, "RPBE": 1.11}, {"member": "K", "note": "The guest hardly rests at its start, as its path rises by under 0.05 eV, on the band or in the single points."}, {"member": "Ti", "r²SCAN": 0.24, "PBEsol": 0.34, "RPBE": 0.42}, {"member": "V", "r²SCAN": 0.26, "PBEsol": 0.39, "RPBE": 0.45}, {"member": "Cr"}, {"member": "Mn"}, {"member": "Fe"}, {"member": "Co"}, {"member": "Ni"}, {"member": "Cu", "note": "From both sites the guest relaxed to within 1 Å of one place, so it makes no hop between them."}, {"member": "Zn", "note": "From both sites the guest relaxed to within 1 Å of one place, so it makes no hop between them."}, {"member": "Ga", "note": "Its record lists a doubt.", "r²SCAN": 0.37, "PBEsol": 0.18, "RPBE": 0.52}, {"member": "Ge", "note": "Its record lists a doubt.", "r²SCAN": 1.54, "PBEsol": 1.17, "RPBE": 1.33}, {"member": "Y", "r²SCAN": 0.09, "PBEsol": 0.2, "RPBE": 0.04}, {"member": "Zr", "r²SCAN": 0.41, "RPBE": 0.46}, {"member": "Nb", "r²SCAN": 0.76, "PBEsol": 0.9, "RPBE": 0.91}, {"member": "Mo", "r²SCAN": 0.93, "PBEsol": 0.96, "RPBE": 1.04}, {"member": "Ru", "r²SCAN": 0.78, "PBEsol": 0.73, "RPBE": 0.7}, {"member": "Rh", "note": "Its record lists a doubt.", "r²SCAN": 0.85, "PBEsol": 0.96, "RPBE": 0.86}, {"member": "Pd", "note": "From both sites the guest relaxed to within 1 Å of one place, so it makes no hop between them."}, {"member": "Ag", "r²SCAN": 0.99, "PBEsol": 0.99, "RPBE": 1.08}, {"member": "In", "note": "Its record lists a doubt.", "r²SCAN": 1.05, "PBEsol": 1.08, "RPBE": 1.24}, {"member": "Sn", "note": "Its record lists a doubt.", "PBEsol": 1.37, "RPBE": 1.45}, {"member": "Sb", "r²SCAN": 0.86, "PBEsol": 0.91, "RPBE": 0.81}, {"member": "La", "r²SCAN": 0.06, "PBEsol": 0.12, "RPBE": 0.11}, {"member": "Hf", "r²SCAN": 0.41, "PBEsol": 0.56, "RPBE": 0.47}, {"member": "Ta", "r²SCAN": 0.66, "PBEsol": 0.81, "RPBE": 0.81}, {"member": "W", "r²SCAN": 0.8, "PBEsol": 0.88, "RPBE": 0.9}, {"member": "Re", "r²SCAN": 1.36, "PBEsol": 1.1, "RPBE": 1.37}, {"member": "Ir", "r²SCAN": 1.36, "PBEsol": 1.31, "RPBE": 1.29}, {"member": "Pt", "note": "Its record lists a doubt.", "r²SCAN": 2.14, "PBEsol": 1.94, "RPBE": 2.07}, {"member": "Au", "note": "From both sites the guest relaxed to within 1 Å of one place, so it makes no hop between them."}, {"member": "Bi", "r²SCAN": 0.82, "PBEsol": 0.97, "RPBE": 0.85}]}, {"quantity": "the energy of forming the vacancy beside the guest and making the hop, over that for the host's own atom, in eV", "methods_and_checks": ["Plane-wave PAW DFT, on paths that a learned potential proposed, in cells of 100 to 120 atoms that learned potentials quenched. The other methods are single points on them, and PBEsol's and RPBE's are scaled to their own volumes. This sort of host hasn't been checked. In metallic glasses, changes between guests in the main method's mean activation over the host's own atom missed those in measured activation energies of diffusion by 105% of their size. Sites differ, and one guest's barriers in one host scatter by a median 60% of their mean."], "members": [{"member": "Li", "note": "From both sites the guest relaxed to within 1 Å of one place, so it makes no hop between them."}, {"member": "Be", "note": "Beside the vacancy the guest led to an arrangement that is lower for the host's own atom too, and that gain would count as binding."}, {"member": "B", "note": "Beside the vacancy the guest led to an arrangement that is lower for the host's own atom too, and that gain would count as binding."}, {"member": "Na", "r²SCAN": -0.4, "PBEsol": -0.45, "RPBE": -0.54}, {"member": "Mg", "note": "From both sites the guest relaxed to within 1 Å of one place, so it makes no hop between them."}, {"member": "Al", "note": "The guest's places with and without the vacancy are 1.3 Å apart, so the difference between two sites might count as binding."}, {"member": "Si", "note": "The guest's places with and without the vacancy are 1.3 Å apart, so the difference between two sites might count as binding."}, {"member": "P", "PBEsol": -0.26, "RPBE": -0.25}, {"member": "K", "note": "The guest hardly rests at its start, as its path rises by under 0.05 eV, on the band or in the single points."}, {"member": "Ti", "r²SCAN": -0.53, "PBEsol": -0.49, "RPBE": -0.45}, {"member": "V", "r²SCAN": -0.39, "PBEsol": -0.3, "RPBE": -0.32}, {"member": "Cr"}, {"member": "Mn"}, {"member": "Fe"}, {"member": "Co"}, {"member": "Ni"}, {"member": "Cu", "note": "From both sites the guest relaxed to within 1 Å of one place, so it makes no hop between them."}, {"member": "Zn", "note": "From both sites the guest relaxed to within 1 Å of one place, so it makes no hop between them."}, {"member": "Ga", "note": "Its record lists a doubt.", "PBEsol": -0.88, "RPBE": -0.7}, {"member": "Ge", "note": "Its record lists a doubt.", "r²SCAN": 0.94, "PBEsol": 0.36, "RPBE": 0.48}, {"member": "Y", "r²SCAN": -1.17, "PBEsol": -1.03, "RPBE": -1.19}, {"member": "Zr", "r²SCAN": -0.47, "PBEsol": -0.4, "RPBE": -0.5}, {"member": "Mo", "r²SCAN": 0.26, "PBEsol": 0.15, "RPBE": 0.23}, {"member": "Ru", "r²SCAN": 0.2, "PBEsol": -0.03, "RPBE": -0.06}, {"member": "Rh", "note": "Its record lists a doubt.", "r²SCAN": 0.44, "PBEsol": 0.33, "RPBE": 0.31}, {"member": "Pd", "note": "From both sites the guest relaxed to within 1 Å of one place, so it makes no hop between them."}, {"member": "Ag", "r²SCAN": -0.09, "PBEsol": -0.02, "RPBE": -0.11}, {"member": "In", "note": "Its record lists a doubt.", "r²SCAN": -0.4, "PBEsol": -0.41, "RPBE": -0.25}, {"member": "Sn", "note": "Its record lists a doubt.", "PBEsol": -0.21, "RPBE": -0.17}, {"member": "Sb", "r²SCAN": -0.2, "PBEsol": -0.37, "RPBE": -0.27}, {"member": "La", "r²SCAN": -1.96, "PBEsol": -1.85, "RPBE": -1.8}, {"member": "Hf", "r²SCAN": -0.48, "PBEsol": -0.44, "RPBE": -0.52}, {"member": "Ta", "r²SCAN": -0.19, "PBEsol": -0.15, "RPBE": -0.16}, {"member": "W", "r²SCAN": 0.07, "PBEsol": -0.01, "RPBE": 0.01}, {"member": "Re", "r²SCAN": 0.69, "PBEsol": 0.25, "RPBE": 0.5}, {"member": "Ir", "r²SCAN": 1.07, "PBEsol": 0.74, "RPBE": 0.79}, {"member": "Pt", "note": "The guest's places with and without the vacancy are 2.0 Å apart, so the difference between two sites would count as binding."}, {"member": "Au", "note": "From both sites the guest relaxed to within 1 Å of one place, so it makes no hop between them."}, {"member": "Bi", "r²SCAN": -0.43, "PBEsol": -0.54, "RPBE": -0.43}]}]}